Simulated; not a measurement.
{"film": "amorphous In–Zn oxide (In:Zn = 1:2)", "defect": "an added O₂ molecule", "series": "O₂ molecules in amorphous In–Zn oxide (In:Zn = 1:2), from site to site", "method": "Plane-wave PAW DFT in our DFT code, at the one k-point (¼, ¼, ¼) and at the film's own fixed lattice. r²SCAN found the structures, with the middle of a smooth cutoff at 330 eV in the searches and then at 540 eV. HSE06, DD-PBE0 and HISS are single points at those structures, at 510 eV. DD-PBE0 has 1/ε∞ = 0.249 of exact exchange, by the film's calculated ε∞, and HISS is a double range-separated hybrid. An even number of electrons was relaxed without spin, and then tested for a lower magnetic state in r²SCAN, but not in the hybrids. \"HSE06, relaxed\" is no single point, but has each structure converged again in HSE06. At each charge DFT relaxed starting structures about the site. Where a first round of those gave a form of the wanted sort, with an even number of electrons, a learned potential proposed more. The lowest form of that sort was taken, which needn't be the lowest in the cell. Where hops were searched, it then settled, step by step, into any lower minimum that it reaches with its charge kept, either over less than 0.2 eV or, if that minimum is no hop away, by a way no higher than its lowest hop. The film wasn't annealed about it. The two added O stay bonded: as a molecule at 0, a superoxide at −1 and a peroxide at −2. Unlike other even forms, the molecule was relaxed with spin, as a triplet, and has to keep at least 1.4 of its spin of 2 on its own atoms. Two separate added O may lie lower, and so may the charge −4, as two oxide ions. The first starts lay within about 3.5 Å of the chosen O, and were followed wherever they relaxed to. No dispersion correction was added, which would lower a molecule's energy in the film. Its turning and rattling are treated as harmonic vibrations, which is crude in a wide void. A formation energy has the Fermi level at the same method's conduction edge, counts O from ½O₂ at rest, and has Kumagai and Oba's correction for a charge's images. A level (q/q′) is the Fermi level at which those charges' lowest forms tie. Unless they say otherwise, levels are counted from the same method's conduction edge in the perfect cell, with its atoms at rest, so a positive one is in the band. The valence edge is that cell's highest filled level, and a level under it means that the holes would rather be in the band. Two charges' forms may lie at different places, and what is calculated from both then includes the energy of that move. The edges are from a 2×2×2 mesh through Γ. Electrons that spread over more than a quarter of the atoms are the band's, and give no value. Atoms' charges and spins, lengths and harmonic wavenumbers are r²SCAN's, the last with all but the defect's own atoms held. A free energy adds the ideal gases, those atoms' modes and an O₂'s spin states, less the chosen O's three modes for each O of the film that those atoms include or replace, and no other change in the film's vibrations or edges. To see whether the glass itself had relaxed, each of r²SCAN's forms was undone and relaxed, which can miss a gain. A form one hop away wasn't, and may include one. It's the end of a hop that was recorded, and others may end lower. In, Ga and Zn count as bonded to O, F or N within 2.65, 2.35 and 2.5 Å, and to Cl within 0.35 more. Two anions are bonded within 2.1 Å, or 2.3 with Cl. A metal's count of O leaves out an added O₂. Its bond to O is broken or made if it passes that length by 0.15 Å on both sides. Coordinates are in Å from the middle of the defect's anions, or from the O that has most of a lone hole, as are a form's distances to the chosen site and to other forms. The film's change leaves out any atom that is added or taken out, with its bonds.", "film's_making": "The film is modelled by 7 cubic, periodic and stoichiometric cells of 156 atoms, with no surface and no hydrogen of their own. A learned potential cooled each from a melt, at 10 K/ps from 1,900 to 700 K, at no pressure. 1 more of this film's cells was dropped for beginning to crystallise. r²SCAN relaxed the cells to zero pressure, though a cube keeps a shear stress of about 1 GPa, and aged them: it put a vacancy (neutral, and +2) or a proton at each O, or a hydride beside each metal atom, relaxed, undid that and relaxed again, and kept any form that was over 0.04 eV lower with no O–O or metal–metal bond. A wider search can still find lower ones. A sputtered or ALD film isn't made so, and its structure may differ.", "known_errors": "At 30 sites of ten such defects in three compositions, r²SCAN's search was repeated with up to twice the starts and other random shakes. Of their 55 forms, 51 kept their energy within 0.05 eV. The other four differed by 0.3 to 0.5 eV (20 to 35% of r²SCAN's mean gap), two each way, so a search can miss a lower form. In cells four times as large, relaxed again in r²SCAN at the lower cutoff and with no new search, 55 formation energies moved by 0.13 eV, and 39 levels by 0.12 (root mean squares; both about 9% of that gap). Those of charged added O, of two holes and of two trapped electrons moved by up to 0.5. At the same structures, 16 r²SCAN levels differed in VASP by 0.04 eV, and 47 formation energies by 0.08 (root mean squares; 3 and 6% of that gap). From each method's conduction edge, 27 two-electron levels of added O, and of N, F or Cl in an O's place, lay on average 0.60 eV higher in r²SCAN than in the RPA with G₀W₀'s edge, and 0.42 higher in HSE06 (20 and 14% of G₀W₀'s gap). DD-PBE0's and HISS's differed from the RPA's by 2 and 4% of it (root mean squares).", "lab_check": "No energy or level of this defect in an amorphous film was compared with a measurement, so those and their trends with composition are unchecked. We found no sound measured energy of a peroxide of In, Ga or Zn. In crystals, the enthalpies of making Li₂O₂, SrO₂ and BaO₂ from their metals' oxides and O₂ were compared with measured ones, at 298 K and with r²SCAN's harmonic modes. HSE06's were too high by 0.29 eV for each added O (a root mean square; 49% of their size), which misses our bar of 0.2 eV, DD-PBE0's by 49%, HISS's by 41% and r²SCAN's by 27%. HSE06's changes between metals were off by 17% of the measured changes, within our bar of 50%. HSE06's gap of amorphous InGaZnO₄ is 21% under measured ones, and DD-PBE0's and HISS's are 8 to 9% over.", "cell": {"atoms": "In24 Zn48 O84", "side_Å": 12.44, "film's_density_g/cm³": 6.17}, "site": "cell 7, site 124, an O that was chosen beside its cell's widest void, though its defect then led to a lower form of the cell", "cell's_gap_eV": {"r²SCAN": 0.93, "HSE06": 2.02, "DD-PBE0": 2.7, "HISS": 2.92, "HSE06, relaxed": 2.08}, "calculated_static_permittivity_in_the_correction": 14.1, "charges": [{"charge": "0", "starting_structures": "23, of which 10 shared their charge with a band, or had another spin on the molecule", "it_is": "a triplet O₂ molecule", "bonds": ["O–O at 1.237 Å"], "its_anions": [{"atom": "O", "its_metals_(and_how_many_O_each_has)": "Zn at 2.25 Å (4 O), Zn at 2.41 Å (3 O)", "Bader_charge_e": -0.23, "spin": 0.68}, {"atom": "O", "its_metals_(and_how_many_O_each_has)": "none", "Bader_charge_e": -0.13, "spin": 0.83}], "from_the_chosen_site_Å": 2.39, "film's_change": {"furthest_move": "Zn by 1.20 Å", "move_over_0.5_Å": "3 Zn, 6 O and 3 In", "bonds_broken": "4 In–O and 3 Zn–O", "bonds_made": "5 In–O and 3 Zn–O"}, "atoms_within_3.5_Å_xyz": "O -0.50 0.16 -0.32; O 0.50 -0.16 0.32; O -0.08 -2.53 -0.28; O -1.38 -0.10 2.16; Zn -2.26 1.00 0.81; O 2.02 -0.44 -1.64; Zn -0.74 -2.01 1.54; O 1.64 1.61 1.36; Zn -1.47 -1.78 -1.36; In 1.95 1.68 -1.17; O -0.02 2.42 -1.46; In 0.66 0.37 2.96; O -1.14 -0.58 -2.87; In 2.24 -2.18 -0.38; Zn -1.42 1.43 -2.47; O -2.75 1.23 -1.08; O 1.00 -1.88 2.46; Zn 0.85 -0.46 -3.19", "its_own_atoms'_wavenumbers_cm⁻¹": [1335, 324, 268, 241, 219, 159], "formation_energy_eV": {"r²SCAN": 1.75, "HSE06": 2.52, "DD-PBE0": 2.51, "HISS": 2.79, "HSE06, relaxed": 2.44}, "to_add_for_a_free_energy_eV": {"against": "0.2 bar of O₂", "100 °C": 0.69}}, {"charge": "−1", "starting_structures": "15, of which 3 shared their charge with a band, or had another spin on the molecule", "it_is": "a superoxide ion", "bonds": ["O–O at 1.342 Å"], "its_anions": [{"atom": "O", "its_metals_(and_how_many_O_each_has)": "Zn at 2.08 Å (3 O), Zn at 2.15 Å (4 O), Zn at 2.49 Å (4 O)", "Bader_charge_e": -0.49, "spin": 0.33}, {"atom": "O", "its_metals_(and_how_many_O_each_has)": "In at 2.22 Å (5 O), In at 2.47 Å (5 O)", "Bader_charge_e": -0.45, "spin": 0.4}], "from_the_chosen_site_Å": 2.76, "film's_change": {"furthest_move": "Zn by 0.98 Å", "move_over_0.5_Å": "3 Zn and 2 O", "bonds_broken": "1 In–O and 4 Zn–O", "bonds_made": "4 Zn–O"}, "atoms_within_3.5_Å_xyz": "O -0.65 0.07 -0.15; O 0.65 -0.07 0.15; Zn -1.47 -1.66 -0.98; In 1.76 1.70 -0.60; Zn -2.30 0.78 1.02; O -0.32 -2.65 0.21; O -0.19 2.57 -1.07; O -1.44 -0.24 2.46; O 1.55 1.61 1.82; Zn -1.52 1.42 -2.05; In 1.84 -2.18 0.62; O -1.19 -0.59 -2.61; O 2.54 -1.31 -1.07; Zn -0.97 -2.13 1.97; Zn 0.74 -0.23 -2.99; O -2.97 1.04 -0.82; In 0.57 0.28 3.27; O 0.96 -2.03 2.64", "its_own_atoms'_wavenumbers_cm⁻¹": [1051, 453, 355, 281, 224, 202], "formation_energy_eV": {"r²SCAN": 0.55, "HSE06": 0.88, "DD-PBE0": 0.56, "HISS": 0.24, "HSE06, relaxed": 0.79}, "of_which_the_images'_correction_in_r²SCAN_eV": 0.07, "to_add_for_a_free_energy_eV": {"against": "0.2 bar of O₂", "100 °C": 0.73}}, {"charge": "−2", "starting_structures": "39", "it_is": "a peroxide ion", "bonds": ["O–O at 1.489 Å"], "its_anions": [{"atom": "O", "its_metals_(and_how_many_O_each_has)": "Zn at 1.95 Å (3 O), Zn at 2.03 Å (4 O), Zn at 2.50 Å (4 O)", "Bader_charge_e": -0.73}, {"atom": "O", "its_metals_(and_how_many_O_each_has)": "In at 2.20 Å (5 O), In at 2.22 Å (5 O), Zn at 2.48 Å (4 O)", "Bader_charge_e": -0.7}], "from_the_chosen_site_Å": 4.56, "film's_change": {"furthest_move": "O by 2.33 Å", "move_over_0.5_Å": "4 O", "bonds_broken": "3 In–O and 3 Zn–O", "bonds_made": "3 In–O and 3 Zn–O"}, "atoms_within_3.5_Å_xyz": "O -0.22 0.25 0.67; O 0.22 -0.25 -0.67; Zn -1.84 1.33 0.50; Zn 0.46 -0.99 2.12; In -1.02 -2.06 -0.73; In 2.41 -0.42 -0.36; O -1.00 2.24 -1.09; O 2.12 1.80 -0.16; Zn -1.22 0.71 -2.45; Zn 1.41 1.87 1.65; O 0.24 -2.69 0.96; Zn 0.89 2.57 -1.40; O -2.43 -0.78 -1.73; O 2.44 -0.87 1.69; O 0.88 0.80 3.13", "its_own_atoms'_wavenumbers_cm⁻¹": [857, 533, 439, 351, 261, 203], "formation_energy_eV": {"r²SCAN": 0.32, "HSE06": 0.39, "DD-PBE0": -0.23, "HISS": -0.57, "HSE06, relaxed": 0.32}, "of_which_the_images'_correction_in_r²SCAN_eV": 0.43, "to_add_for_a_free_energy_eV": {"against": "0.2 bar of O₂", "100 °C": 0.76}}], "between_the_charges'_forms_in_r²SCAN_Å": {"0 and −1": 0.4, "0 and −2": 4.8, "−1 and −2": 4.9}, "levels_from_the_conduction_edge_eV": {"(0/−2)": {"r²SCAN": -0.72, "HSE06": -1.07, "DD-PBE0": -1.37, "HISS": -1.68, "HSE06, relaxed": -1.06}, "(0/−1)": {"r²SCAN": -1.2, "HSE06": -1.64, "DD-PBE0": -1.94, "HISS": -2.54, "HSE06, relaxed": -1.65}, "(−1/−2)": {"r²SCAN": -0.23, "HSE06": -0.49, "DD-PBE0": -0.79, "HISS": -0.82, "HSE06, relaxed": -0.47}}, "correlation_energy_U,_the_second_electron's_level_less_the_first's_eV": {"r²SCAN": 0.97, "HSE06": 1.15, "DD-PBE0": 1.15, "HISS": 1.73, "HSE06, relaxed": 1.17}, "stablest_of_these_charges_at_the_conduction_edge,_before_any_hop": {"r²SCAN": "−2", "HSE06": "−2", "DD-PBE0": "−2", "HISS": "−2", "HSE06, relaxed": "−2"}, "those_methods_agree_on_it": true, "notes": ["Adding this defect and undoing it lowered the cell by 0.13 eV in r²SCAN, so the search began again from the lower cell, in which the chosen O may have moved, and all values are counted from that.", "At charge 0, a lower form was kept from the search before that. Its film's change may include the difference between the two cells.", "At charge 0, the film doesn't go back once the defect is undone, but in r²SCAN stays 0.13 eV over where it began.", "At charge −1, the film doesn't go back once the defect is undone, but in r²SCAN stays 0.23 eV over where it began."], "note_on_the_runs": "A run of rough relaxations has up to four, with the time of all and the steps of the longest.", "run_times": ["rough r²SCAN relaxations of a search, in our DFT code, 14 runs (158 atoms): 183 to 3,014 s each on 8 vCPUs (AMD EPYC, Intel Xeon).", "rough r²SCAN relaxations of a search, in our DFT code, 51 runs (156 to 158 atoms): 51 to 1,750 s each on 4 vCPUs (AMD EPYC, Intel Xeon).", "relaxations with a learned potential, and not DFT, 2 runs (158 atoms): 6 to 7 s each on one shared H100.", "r²SCAN relaxation and single point, in our DFT code, 6 runs (156 to 158 atoms): 213 to 638 s each on 8 vCPUs (AMD EPYC, Intel Xeon).", "r²SCAN relaxation and single point, in our DFT code (158 atoms): 367 s on 16 vCPUs (Intel Xeon).", "single points in HSE06, DD-PBE0, HISS, with the search for lower states, in our DFT code, 4 runs (156 to 158 atoms): 38 to 276 s each on one H100.", "HSE06 relaxation and single point, in our DFT code, 4 runs (156 to 158 atoms): 21 to 59 s each on one H100.", "r²SCAN force constants by finite differences, in our DFT code, 4 runs (156 to 158 atoms): 194 to 1,848 s each on 8 vCPUs (Intel Xeon).", "the molecule O₂ in each method, in our DFT code (2 atoms): 65 s on one H200.", "rough r²SCAN relaxations of a search, in our DFT code (156 atoms): 7 s on one H200.", "single points in r²SCAN, HSE06, DD-PBE0, HISS, with the search for lower states, in our DFT code (156 atoms): 105 s on one H100.", "single points in HSE06, with the search for lower states, in our DFT code (156 atoms): 35 s on one H100.", "r²SCAN relaxation and single point, in our DFT code (156 atoms): 11 s on one H200."]}